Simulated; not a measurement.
{"material": "amorphous Ni₅₆Co₂₉Si₁₅", "nominal_atomic_percent": {"Co": 29.0, "Ni": 56.0, "Si": 15.0}, "how_its_cells_were_made": "The learned potential PET-OMat-S 1.0 cooled 6 melts of about 100 atoms (starting temperature 1800 to 2100 K) at 19 to 59 K/ps, with its pressure corrected to DFT's, to 45% of their starting temperature, and then to 300 K in a few ps. VASP, in r²SCAN at one k-point, with collinear spin from a ferromagnetic start, then relaxed each glass's atoms and volume at 0 K. So fast a quench leaves more disorder than a real glass has, and the composition may really crystallise or unmix.", "cell": "Number 4 of 5. One cell's values scatter about the glass's.", "atoms_in_the_cell": {"Co": 28, "Ni": 55, "Si": 15}, "structure": {"method": "A learned potential's quench, relaxed in r²SCAN by VASP.", "cubic_cell_side_angstrom": 10.235, "positions_angstrom": {"Co": [[1.84, 3.07, 5.15], [2.32, 5.08, 2.46], [1.17, 5.92, 7.96], [6.85, 3.08, 4.83], [5.92, 3.74, 0.85], [8.46, 2.5, 2.89], [1.45, 5.26, 0.14], [0.31, 9.47, 1.35], [4.09, 6.77, 2.74], [0.7, 7.68, 10.08], [8.32, 8.49, 3.56], [7.15, 3.49, 9.11], [2.52, 7.52, 6.52], [0.37, 8.65, 3.97], [7.35, 5.71, 10.0], [1.25, 2.78, 9.34], [9.53, 3.98, 4.7], [1.08, 8.38, 8.04], [6.54, 8.11, 1.96], [4.73, 4.39, 2.85], [2.31, 8.84, 2.49], [7.29, 5.38, 7.59], [2.73, 9.85, 7.57], [9.85, 1.53, 1.09], [9.42, 5.48, 6.6], [0.05, 7.61, 6.13], [6.44, 9.51, 0.1], [3.05, 1.07, 5.64]], "Ni": [[4.71, 8.8, 3.72], [5.75, 2.35, 2.85], [9.56, 4.5, 8.91], [1.72, 0.62, 3.74], [8.52, 3.8, 0.84], [9.19, 6.79, 8.52], [8.4, 3.29, 6.91], [3.04, 2.67, 3.15], [4.79, 2.85, 9.14], [3.37, 3.15, 0.81], [6.04, 0.09, 2.41], [2.51, 9.24, 10.03], [9.09, 8.99, 7.92], [8.74, 9.66, 5.66], [5.57, 5.18, 5.83], [8.54, 8.09, 0.26], [3.4, 5.36, 6.95], [0.64, 0.3, 9.24], [4.87, 1.09, 7.22], [0.85, 9.92, 6.0], [7.73, 7.44, 6.24], [4.05, 5.41, 0.59], [4.45, 3.01, 5.19], [5.21, 5.15, 8.67], [3.15, 6.99, 8.93], [9.54, 6.4, 4.25], [7.33, 4.51, 2.98], [8.28, 6.51, 2.18], [1.26, 5.4, 5.58], [4.52, 9.12, 6.19], [3.35, 4.98, 4.58], [5.96, 3.2, 7.08], [8.24, 9.92, 1.69], [0.59, 7.01, 2.16], [0.55, 2.55, 3.23], [7.54, 0.74, 4.07], [9.69, 0.41, 3.35], [0.61, 3.6, 7.07], [8.44, 0.22, 9.59], [7.2, 1.71, 0.82], [9.27, 1.03, 7.46], [3.04, 1.24, 9.19], [5.25, 7.19, 7.41], [2.1, 1.01, 1.24], [2.07, 7.0, 4.1], [6.72, 9.64, 7.42], [10.05, 4.73, 2.48], [4.36, 8.97, 1.23], [5.4, 7.28, 10.06], [5.28, 0.8, 4.76], [6.35, 6.79, 4.0], [4.66, 9.28, 8.79], [9.88, 1.74, 5.33], [4.75, 1.1, 0.63], [3.14, 2.92, 7.28]], "Si": [[6.55, 9.02, 5.04], [6.27, 1.15, 8.97], [7.12, 7.72, 8.62], [9.54, 5.93, 0.46], [3.0, 4.42, 8.97], [7.66, 5.31, 5.13], [9.17, 2.34, 9.27], [6.05, 5.93, 1.69], [2.67, 9.11, 4.85], [3.84, 0.57, 2.78], [1.33, 1.48, 7.29], [2.68, 7.17, 0.95], [4.34, 6.97, 5.18], [7.27, 1.34, 6.28], [1.18, 3.29, 1.3]]}}, "density": {"method": "The volume that VASP's r²SCAN gave after the learned potential's quench.", "known_error": "Against 31 measured amorphous metals it was 3% high on average, and its root-mean-square error in a change was 9%.", "g_per_cm3": 8.21}}